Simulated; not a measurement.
{"material": "amorphous Ge₂₄Sb₁₅Se₄₂Te₁₉", "family": "infrared chalcogenide glasses", "design": {"base": "Se", "second": "Te", "second_percent": 19, "third": "Ge", "third_percent": 24, "fourth": "Sb", "fourth_percent": 15}, "nominal_atomic_percent": {"Ge": 24.0, "Sb": 15.0, "Se": 42.0, "Te": 19.0}, "method": "One cell of this glass, which learned potentials quenched from the melt and DFT then relaxed. One cell's values scatter about the glass's. The melts were cooled under a load, which was chosen to bring six trial glasses near their measured densities. So fast a quench leaves more disorder than a real glass has, and the composition may really crystallise or unmix. VASP then calculated the cells in r²SCAN+rVV10 at one k-point, without spin. A cell counts as relaxed if no force is over 0.15 eV/Å. A learned potential proposes how the ions follow a strain or a field, and directions in which it slides are pinned. That can leave one cell's modulus a fifth too high. The moduli are Voigt's averages, an upper bound. Neighbours are counted within 0.4 Å of the sum of their covalent radii but not across four-membered rings, and their means are over the atoms. The mean bond length averages each kind of bond's median. The formation energy is from the elements' crystals and molecules, whose runs had their own cutoff and k-meshes, with no correction. The electrons' responses are plain r²SCAN's. The spectrum is of independent electrons on a finer mesh, with the empty bands raised by HSE06's shift. Tauc's line is fitted where α is 100,000 to 400,000 per cm. The index is at 1550 nm, from that spectrum alone. The index leaves out the defects' absorption, below the Tauc gap or under 0.25 eV in r²SCAN. A nearly gapless cell's index can be a fifth from the others'.", "check_against_measurements": {"summary": "Against measurements on chalcogenide films and glasses, this method's mean error, and its root-mean-square error in a change, were: density 3% low and 4% (32 cases, and 1 with no value); Young's modulus 14% low and 20% (32 cases); index 7% high and 11% (18 cases); dielectric constant κ 4% high and 24% (8 cases, and 2 with no value); Tauc gap 22% low and 29% (27 cases). Over amorphous materials of all sorts, they were 1% high and 2% for 50 bond lengths, and 1% high and 13% for 53 coordination numbers. Between like materials the Tauc gap did no better than predicting no change. There were too few cases to judge dielectric constant κ. No formation energy or thermal conductivity was compared.", "properties": {"density": {"bar": "met", "least_change_taken_as_resolved": "10%"}, "Young's modulus": {"bar": "missed, with an error in a change of 20%, against a bar of 13% and 44% for predicting no change", "least_change_taken_as_resolved": "22%"}, "refractive index": {"bar": "missed, with an error in a change of 11%, against a bar of 3.5% and 22% for predicting no change", "least_change_taken_as_resolved": "13%"}, "mean bond length": {"bar": "missed, with an error in a change of 2.7% among films, against a bar of 2% and 22% for predicting no change", "least_change_taken_as_resolved": "4%"}, "mean coordination number": {"bar": "missed, with an error in a change of 13% (15% among films), against a bar of 10% and 69% for predicting no change", "least_change_taken_as_resolved": "17%"}}, "failed": {"Tauc gap, between like materials": "an error in a change of 29%, against a bar of 9% and 24% for predicting no change"}}, "atoms_in_the_cell": {"Ge": 24, "Sb": 16, "Se": 42, "Te": 19}, "density_g_per_cm3": 4.894, "youngs_modulus_gpa": 20.036, "mean_coordination": 2.673, "mean_bond_length_angstrom": 2.567, "formation_energy_ev_per_atom": -0.115, "static_dielectric_constant": 17.736, "refractive_index": 3.321, "tauc_gap_ev": 0.912, "bulk_modulus_gpa": 16.105, "shear_modulus_gpa": 7.75, "electronic_dielectric_constant": 10.427, "hse06_gap_between_levels_at_gamma_ev": 0.772, "failures": [], "structure_from_the_learned_potential": {"cubic_cell_side_angstrom": 14.618, "positions_angstrom": {"Ge": [[7.965, 5.755, 11.018], [14.53, 6.997, 13.651], [13.038, 12.566, 7.881], [7.92, 7.651, 4.531], [5.423, 11.768, 8.929], [3.286, 1.948, 12.411], [9.098, 8.941, 12.676], [7.294, 6.178, 13.452], [13.845, 0.721, 6.106], [2.686, 12.66, 12.185], [4.4, 4.55, 10.112], [9.99, 12.75, 1.284], [14.469, 3.076, 13.223], [8.41, 13.623, 9.027], [11.562, 7.212, 5.728], [2.789, 9.638, 10.48], [11.808, 1.113, 14.269], [2.598, 6.138, 4.294], [7.643, 10.86, 6.226], [11.514, 5.295, 9.174], [13.879, 6.219, 5.805], [5.626, 5.848, 2.497], [13.289, 3.87, 6.401], [1.529, 13.722, 3.88]], "Sb": [[2.709, 3.006, 8.644], [11.3, 1.36, 3.444], [1.079, 6.398, 7.913], [11.165, 9.634, 9.805], [12.374, 11.033, 4.844], [7.048, 0.868, 2.387], [11.259, 13.078, 11.654], [4.881, 8.424, 2.031], [3.741, 5.729, 13.686], [4.754, 8.412, 7.352], [1.201, 10.162, 14.46], [5.201, 13.96, 5.298], [3.046, 13.287, 1.046], [6.737, 1.778, 9.257], [10.092, 3.987, 0.931], [12.955, 9.747, 1.349]], "Se": [[8.596, 8.023, 10.478], [4.506, 1.269, 8.006], [1.908, 7.006, 0.415], [11.064, 9.413, 6.474], [3.644, 4.574, 2.844], [0.305, 5.921, 3.685], [7.788, 8.418, 6.789], [5.304, 3.123, 11.858], [5.257, 9.405, 9.826], [11.274, 9.776, 12.464], [13.285, 3.693, 8.81], [14.273, 14.562, 8.279], [12.837, 2.955, 0.768], [13.76, 13.887, 4.222], [14.043, 5.222, 12.2], [9.483, 3.216, 3.348], [13.981, 9.273, 3.617], [11.663, 1.874, 6.079], [12.16, 13.677, 0.872], [7.021, 9.359, 3.111], [6.427, 5.421, 9.148], [5.07, 10.882, 6.451], [2.135, 0.76, 2.324], [4.217, 14.424, 12.845], [9.314, 7.115, 14.192], [14.356, 11.172, 6.535], [8.065, 11.277, 8.763], [2.662, 13.94, 5.928], [5.774, 1.758, 4.421], [3.41, 8.361, 4.248], [13.095, 11.574, 10.089], [0.094, 9.02, 12.393], [5.681, 7.88, 13.537], [7.884, 0.448, 7.239], [9.503, 1.775, 14.245], [3.075, 5.396, 6.507], [2.489, 12.173, 9.911], [10.428, 14.596, 9.795], [1.601, 1.927, 10.777], [6.663, 5.655, 4.623], [6.793, 14.199, 10.681], [1.964, 11.657, 2.81]], "Te": [[8.469, 13.223, 13.786], [3.844, 10.625, 13.364], [10.037, 4.152, 11.004], [10.832, 12.989, 6.664], [12.899, 0.813, 11.953], [0.477, 12.805, 13.594], [10.281, 7.114, 3.438], [7.302, 10.671, 13.556], [1.939, 9.077, 7.767], [0.819, 2.626, 5.558], [10.097, 5.467, 7.025], [10.196, 10.267, 2.088], [12.954, 7.441, 9.686], [12.597, 7.034, 0.727], [2.293, 3.165, 14.484], [2.856, 6.381, 11.106], [9.171, 13.946, 3.621], [6.883, 4.299, 0.67], [5.632, 12.952, 2.556]]}}, "structure_relaxed_by_dft": {"cubic_cell_side_angstrom": 14.737, "positions_angstrom": {"Ge": [[7.971, 6.027, 10.859], [14.704, 7.009, 13.827], [13.086, 12.757, 8.082], [8.145, 7.604, 4.607], [5.445, 12.032, 8.62], [3.198, 2.024, 12.441], [9.197, 8.871, 12.719], [7.401, 5.715, 13.287], [13.918, 0.817, 6.147], [2.709, 12.868, 12.22], [4.376, 4.709, 10.137], [10.138, 12.725, 1.325], [14.412, 3.087, 13.521], [8.465, 13.916, 9.039], [11.907, 7.411, 5.688], [2.713, 10.016, 10.228], [11.893, 1.166, 14.496], [2.707, 6.201, 4.462], [7.908, 10.947, 6.192], [11.634, 5.436, 9.158], [14.171, 6.305, 5.938], [5.773, 5.564, 2.808], [13.126, 4.059, 6.286], [1.558, 13.782, 3.954]], "Sb": [[2.603, 3.187, 8.665], [11.287, 1.177, 3.581], [1.105, 7.002, 7.963], [11.25, 9.841, 9.959], [12.437, 11.209, 4.932], [7.207, 0.762, 2.558], [11.278, 13.307, 11.755], [5.136, 8.106, 2.063], [3.827, 5.789, 13.712], [4.92, 8.533, 7.345], [1.397, 10.195, 14.462], [5.229, 13.961, 5.381], [3.115, 13.357, 1.102], [6.647, 1.904, 9.203], [9.555, 3.849, 1.225], [13.214, 9.849, 1.427]], "Se": [[8.698, 8.34, 10.407], [4.428, 1.516, 7.9], [2.025, 7.057, 0.408], [11.115, 9.535, 6.427], [3.698, 4.463, 3.188], [0.468, 6.208, 3.765], [7.979, 8.514, 6.826], [5.217, 3.245, 11.905], [5.238, 9.772, 9.779], [11.282, 9.973, 12.591], [13.406, 3.914, 8.789], [14.32, 0.032, 8.333], [12.981, 2.963, 0.875], [13.932, 14.009, 4.321], [14.142, 5.223, 12.409], [9.242, 2.837, 3.623], [14.085, 9.425, 3.776], [11.596, 1.493, 6.11], [12.25, 13.717, 0.812], [7.283, 9.161, 2.998], [6.368, 5.557, 9.035], [5.326, 10.906, 6.209], [2.189, 0.689, 2.383], [4.207, 14.639, 12.932], [9.443, 6.86, 13.933], [14.337, 11.271, 6.761], [8.006, 11.559, 8.744], [2.673, 13.897, 6.018], [5.72, 1.629, 4.457], [3.734, 8.341, 4.335], [13.205, 11.885, 10.337], [0.157, 8.997, 12.502], [5.871, 7.597, 13.782], [7.958, 0.64, 7.248], [9.52, 1.615, 14.534], [3.058, 5.665, 6.763], [2.457, 12.55, 9.919], [10.43, 0.168, 9.961], [1.575, 1.929, 10.762], [6.896, 5.605, 4.894], [6.71, 14.408, 10.597], [1.902, 11.738, 2.809]], "Te": [[8.44, 13.067, 14.082], [3.913, 10.765, 13.211], [9.956, 4.272, 10.74], [10.822, 12.901, 6.944], [13.031, 0.921, 12.158], [0.563, 12.876, 13.747], [10.484, 6.993, 3.485], [7.419, 10.478, 13.836], [2.213, 9.59, 7.441], [0.754, 2.763, 5.691], [10.34, 5.67, 6.954], [10.439, 10.205, 1.988], [12.999, 7.598, 9.867], [12.802, 7.141, 0.835], [2.179, 3.107, 14.584], [2.871, 6.576, 11.18], [9.349, 13.706, 3.738], [6.655, 3.737, 1.098], [5.639, 12.912, 2.731]]}}, "run_times": ["melt and quench on a learned NEP in LAMMPS, and an anneal on PET-MAD-S 1.6, 6 runs (95 to 101 atoms): 962 to 1,019 s each on 4 vCPUs (AMD EPYC).", "r²SCAN+rVV10 relaxation in VASP, 6 runs (95 to 101 atoms): 416 to 4,413 s each on 16 vCPUs (AMD EPYC, Intel Xeon).", "r²SCAN response to a field in VASP, 4 runs (95 to 101 atoms): 1,569 to 3,709 s each on 16 vCPUs (AMD EPYC).", "r²SCAN+rVV10 force constants in VASP, 4 runs (95 to 101 atoms): 500 to 769 s each on 16 vCPUs (AMD EPYC, Intel Xeon).", "r²SCAN+rVV10 elastic constants in VASP, 6 runs (95 to 101 atoms): 667 to 1,718 s each on 16 vCPUs (AMD EPYC, Intel Xeon).", "HSE06 levels in VASP, 4 runs (95 to 101 atoms): 196 to 283 s each on 16 vCPUs (AMD EPYC).", "r²SCAN optical spectrum in VASP, 4 runs (95 to 101 atoms): 372 to 768 s each on 16 vCPUs (AMD EPYC, Intel Xeon)."]}